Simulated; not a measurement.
{"material": "amorphous Ca₀.₇Ti₀.₃O₀.₇₉N₀.₃₄ on GaN", "family": "amorphous insulators on GaN and silicon carbide", "design": {"channel": "GaN", "host": "Ca", "guest": "Ti", "share": 0.3, "nitrogen": 0.3}, "what": "one cell of amorphous Ca₀.₇Ti₀.₃O₀.₇₉N₀.₃₄", "formula": "Ca37Ti16N18O42", "method": "Quenched from the melt with the learned potential PET-MAD, which also gave the vibrations, and relaxed with its cell in r²SCAN (our DFT code). The gap with vibrations is from one snapshot, so its difference from the gap at rest is noisy. A gap is at Γ. It passes over one filled level for every 20 anions, and up to as many empty ones that are spread over fewer than ten atoms. The optical permittivity is from r²SCAN in VASP.", "check_against_measurements": {"summary": "Barriers for holes were compared with 18 photoemission values from three groups, mostly of simple oxides on GaN. A change of insulator within one group's values was 0.63 eV off, against 1.03 eV for predicting no change, but among the metal oxides alone it was hardly better than predicting no change. Barriers for electrons failed the same check (1.6 eV off, no better than no change), and oxynitrides, the interface's own dipole and the other properties are unchecked.", "properties": {"barrier for holes": {"bar": "missed, with an error in a change of 0.63 eV, where 0.5 was allowed and predicting no change gives 1.03", "least_change_taken_as_resolved": "0.65 eV"}}, "failed": {"barrier for electrons": "an error in a change of 1.63 eV, against a bar of 0.50 and 1.60 for predicting no change"}}, "known_limit": "Against 12 measured cases on GaN and SiC, ten of this method's conduction edges were within about 0.8 eV, as often high as low. MgO's was about 3 eV too low, and that of an oxide of Al and Ti 1.5 eV too high. So a change in the barrier for electrons between insulators was no better than predicting none.", "caveats": ["By our own rule, a cell is partly crystallised if its cations' strongest Bragg peak is over half a perfect crystal's. Glassy ones have 0.15 to 0.4 of it, and some lie between.", "The hybrid's gaps of these glasses can miss those of real films by about 2 eV either way. Silica's is 9.9 eV against a measured 8.9 (Afanas'ev and Stesmans, 2000), and MgO's barriers on GaN are 2.3 eV for holes and 0.1 for electrons, against a measured 1.2 and 2.8 (Supardan and colleagues, 2019)."], "quench_ps": 13.8, "partly_crystallised": false, "density_g_cm3": 2.855, "optical_permittivity_zz": 3.832, "gap_ev": {"r2scan": 2.592, "hse06": 3.333, "dielectric_dependent_pbe0": 4.137, "dielectric_dependent_pbe0_with_vibrations": 4.062}, "cations": {"Ca": {"anions_around": 5.027, "median_bond_angstrom": 2.345}, "Ti": {"anions_around": 4.125, "median_bond_angstrom": 1.874}}, "largest_force_left_ev_angstrom": 0.031, "structure_from_learned_potential": {"lattice_angstrom": [[12.276, 0.0, 0.0], [0.0, 12.276, 0.0], [0.0, 0.0, 12.276]], "sites_fractional": [["Ca", 0.2271, 0.4549, 0.7479], ["Ti", 0.6361, 0.9556, 0.0557], ["N", 0.6107, 0.6231, 0.1828], ["O", 0.1816, 0.022, 0.0545], ["O", 0.3416, 0.2181, 0.0633], ["Ca", 0.641, 0.1884, 0.8327], ["Ca", 0.6772, 0.7529, 0.36], ["N", 0.491, 0.9198, 0.0784], ["O", 0.8366, 0.1664, 0.8612], ["O", 0.334, 0.9594, 0.3427], ["N", 0.1012, 0.612, 0.757], ["Ca", 0.7176, 0.5553, 0.5671], ["Ca", 0.5953, 0.4657, 0.0254], ["O", 0.5493, 0.3065, 0.6544], ["O", 0.4231, 0.4242, 0.0596], ["N", 0.6737, 0.2428, 0.4334], ["Ca", 0.1122, 0.9345, 0.6085], ["Ti", 0.5993, 0.9305, 0.7943], ["O", 0.4251, 0.4595, 0.8365], ["Ca", 0.4199, 0.0772, 0.9721], ["O", 0.4835, 0.1906, 0.262], ["O", 0.7203, 0.5387, 0.3831], ["Ca", 0.943, 0.8582, 0.4062], ["Ca", 0.3603, 0.9161, 0.6913], ["Ti", 0.9514, 0.1082, 0.9386], ["Ti", 0.1827, 0.7294, 0.8017], ["O", 0.938, 0.4588, 0.2441], ["O", 0.1094, 0.8044, 0.4701], ["O", 0.8951, 0.9879, 0.0122], ["O", 0.7841, 0.3897, 0.5883], ["O", 0.2665, 0.0529, 0.6224], ["Ca", 0.1899, 0.95, 0.2225], ["Ca", 0.4011, 0.1734, 0.688], ["O", 0.6932, 0.4031, 0.1812], ["N", 0.1497, 0.8262, 0.9191], ["N", 0.2163, 0.3757, 0.9377], ["Ca", 0.3638, 0.6015, 0.2047], ["Ca", 0.872, 0.3532, 0.0945], ["Ti", 0.0609, 0.3379, 0.9174], ["Ca", 0.5779, 0.9345, 0.5494], ["O", 0.8358, 0.7553, 0.2731], ["N", 0.3023, 0.7098, 0.3458], ["N", 0.6266, 0.0198, 0.9145], ["Ca", 0.322, 0.5582, 0.9699], ["Ca", 0.9038, 0.6081, 0.3578], ["O", 0.526, 0.0274, 0.7021], ["O", 0.2722, 0.303, 0.6586], ["Ca", 0.8644, 0.0451, 0.7112], ["Ca", 0.0796, 0.4026, 0.3539], ["Ca", 0.8023, 0.3614, 0.3535], ["Ca", 0.8627, 0.9231, 0.1768], ["O", 0.0838, 0.5884, 0.3984], ["Ca", 0.1664, 0.1985, 0.1245], ["N", 0.0725, 0.8046, 0.2456], ["N", 0.6671, 0.3983, 0.852], ["Ca", 0.8249, 0.8505, 0.9131], ["Ca", 0.3817, 0.3342, 0.2175], ["Ca", 0.7386, 0.0577, 0.3704], ["O", 0.9193, 0.0253, 0.3307], ["Ca", 0.0792, 0.7385, 0.067], ["O", 0.3122, 0.5482, 0.5965], ["O", 0.2177, 0.8002, 0.6746], ["O", 0.8347, 0.6904, 0.5372], ["Ti", 0.146, 0.7238, 0.3478], ["Ti", 0.1636, 0.9758, 0.9121], ["N", 0.0481, 0.0502, 0.8262], ["N", 0.9708, 0.4462, 0.9694], ["O", 0.0703, 0.1053, 0.5171], ["O", 0.7489, 0.1806, 0.6653], ["N", 0.7416, 0.8926, 0.4749], ["O", 0.4926, 0.8244, 0.7984], ["N", 0.6852, 0.8097, 0.0547], ["O", 0.6896, 0.0068, 0.1934], ["O", 0.4085, 0.2194, 0.4823], ["Ti", 0.8052, 0.8313, 0.5949], ["Ca", 0.9521, 0.5905, 0.86], ["N", 0.7329, 0.8815, 0.7283], ["Ti", 0.3961, 0.8242, 0.3802], ["Ca", 0.4168, 0.6066, 0.4623], ["Ti", 0.5515, 0.4248, 0.7626], ["O", 0.0314, 0.3202, 0.7699], ["O", 0.3076, 0.9868, 0.8606], ["Ti", 0.5284, 0.1929, 0.3992], ["Ti", 0.6855, 0.2791, 0.5794], ["O", 0.9327, 0.9087, 0.601], ["O", 0.9574, 0.2617, 0.3748], ["O", 0.562, 0.5387, 0.6588], ["O", 0.3174, 0.6769, 0.84], ["O", 0.2074, 0.6097, 0.1039], ["O", 0.1962, 0.3585, 0.2288], ["Ti", 0.6142, 0.5027, 0.2747], ["Ca", 0.104, 0.4703, 0.1175], ["Ca", 0.3741, 0.8223, 0.9454], ["O", 0.4395, 0.6873, 0.0535], ["N", 0.4731, 0.4776, 0.33], ["Ti", 0.5489, 0.761, 0.1256], ["N", 0.0093, 0.2274, 0.0191], ["Ca", 0.393, 0.3849, 0.555], ["O", 0.556, 0.0488, 0.4138], ["Ca", 0.8466, 0.329, 0.7687], ["Ca", 0.4365, 0.6659, 0.7052], ["Ca", 0.4947, 0.0048, 0.2461], ["Ca", 0.1349, 0.1855, 0.6868], ["N", 0.454, 0.7914, 0.5164], ["O", 0.9103, 0.7105, 0.9878], ["O", 0.5152, 0.8103, 0.2787], ["O", 0.4479, 0.2296, 0.8677], ["Ca", 0.2699, 0.1002, 0.448], ["Ti", 0.0174, 0.1278, 0.3811], ["O", 0.1414, 0.1141, 0.2992], ["Ca", 0.153, 0.6502, 0.5747], ["Ca", 0.7925, 0.665, 0.1188], ["Ti", 0.3606, 0.3223, 0.9587]]}, "structure_after_r2scan": {"lattice_angstrom": [[11.961, 0.178, 0.079], [0.178, 12.507, -0.32], [0.079, -0.32, 12.349]], "sites_fractional": [["Ca", 0.2101, 0.4523, 0.7505], ["Ti", 0.634, 0.9521, 0.0568], ["N", 0.6141, 0.623, 0.1788], ["O", 0.1881, 0.0263, 0.058], ["O", 0.3394, 0.2268, 0.0618], ["Ca", 0.6348, 0.1817, 0.8324], ["Ca", 0.6751, 0.7496, 0.3644], ["N", 0.4875, 0.9163, 0.0811], ["O", 0.8307, 0.1655, 0.8632], ["O", 0.3308, 0.9541, 0.3492], ["N", 0.0939, 0.6184, 0.7583], ["Ca", 0.7165, 0.5583, 0.5724], ["Ca", 0.6009, 0.4648, 0.028], ["O", 0.5464, 0.3074, 0.6562], ["O", 0.4226, 0.4284, 0.055], ["N", 0.6724, 0.2415, 0.4345], ["Ca", 0.1209, 0.9323, 0.5995], ["Ti", 0.6018, 0.9309, 0.7937], ["O", 0.4116, 0.4425, 0.8287], ["Ca", 0.4145, 0.0786, 0.9772], ["O", 0.4789, 0.1842, 0.2634], ["O", 0.7176, 0.5407, 0.3881], ["Ca", 0.9462, 0.8626, 0.4003], ["Ca", 0.3598, 0.9218, 0.697], ["Ti", 0.9465, 0.1103, 0.9421], ["Ti", 0.1814, 0.7313, 0.8], ["O", 0.9378, 0.4522, 0.254], ["O", 0.1153, 0.8014, 0.4655], ["O", 0.8975, 0.9929, 0.0162], ["O", 0.7805, 0.391, 0.5899], ["O", 0.2715, 0.055, 0.6234], ["Ca", 0.1931, 0.9513, 0.2206], ["Ca", 0.4018, 0.1776, 0.6862], ["O", 0.6932, 0.3993, 0.1809], ["N", 0.1511, 0.8287, 0.9223], ["N", 0.2096, 0.3789, 0.9399], ["Ca", 0.3773, 0.5957, 0.1895], ["Ca", 0.8708, 0.355, 0.1069], ["Ti", 0.0547, 0.3388, 0.9234], ["Ca", 0.5734, 0.9361, 0.5467], ["O", 0.8378, 0.7535, 0.2734], ["N", 0.3097, 0.7081, 0.3317], ["N", 0.6218, 0.0172, 0.9191], ["Ca", 0.3254, 0.5599, 0.9597], ["Ca", 0.9008, 0.6078, 0.3599], ["O", 0.5299, 0.0285, 0.7055], ["O", 0.2625, 0.3023, 0.6591], ["Ca", 0.8666, 0.0434, 0.7108], ["Ca", 0.0835, 0.4035, 0.3586], ["Ca", 0.8009, 0.3604, 0.3628], ["Ca", 0.8644, 0.9195, 0.1744], ["O", 0.0881, 0.5921, 0.3886], ["Ca", 0.1653, 0.2, 0.1301], ["N", 0.0774, 0.8087, 0.2431], ["N", 0.6638, 0.3987, 0.8531], ["Ca", 0.8395, 0.8531, 0.9109], ["Ca", 0.3888, 0.3344, 0.213], ["Ca", 0.7365, 0.0539, 0.3741], ["O", 0.9206, 0.0275, 0.3309], ["Ca", 0.0867, 0.7368, 0.0658], ["O", 0.3009, 0.549, 0.5868], ["O", 0.221, 0.7984, 0.6754], ["O", 0.8367, 0.6879, 0.5388], ["Ti", 0.1504, 0.7231, 0.3386], ["Ti", 0.1633, 0.9756, 0.9175], ["N", 0.0473, 0.0497, 0.8306], ["N", 0.9642, 0.4493, 0.9815], ["O", 0.0704, 0.1017, 0.5185], ["O", 0.7538, 0.1819, 0.6625], ["N", 0.7449, 0.8922, 0.4773], ["O", 0.4951, 0.826, 0.789], ["N", 0.6892, 0.809, 0.0531], ["O", 0.6878, 0.0052, 0.1955], ["O", 0.4015, 0.2274, 0.4825], ["Ti", 0.8114, 0.831, 0.5934], ["Ca", 0.9472, 0.5831, 0.8661], ["N", 0.7431, 0.884, 0.7311], ["Ti", 0.3989, 0.8203, 0.3768], ["Ca", 0.4047, 0.6005, 0.4493], ["Ti", 0.5496, 0.4275, 0.7623], ["O", 0.0282, 0.3255, 0.7743], ["O", 0.3079, 0.9837, 0.8639], ["Ti", 0.5243, 0.1932, 0.3998], ["Ti", 0.687, 0.2791, 0.5809], ["O", 0.9406, 0.9058, 0.5981], ["O", 0.962, 0.2649, 0.3854], ["O", 0.5578, 0.5389, 0.6658], ["O", 0.3196, 0.6752, 0.8341], ["O", 0.2108, 0.6072, 0.0997], ["O", 0.1996, 0.3594, 0.2297], ["Ti", 0.619, 0.5066, 0.2711], ["Ca", 0.1097, 0.471, 0.1219], ["Ca", 0.3814, 0.8203, 0.9402], ["O", 0.4457, 0.6875, 0.0441], ["N", 0.4751, 0.48, 0.3158], ["Ti", 0.5524, 0.7606, 0.1225], ["N", 0.0073, 0.2301, 0.0208], ["Ca", 0.3869, 0.3873, 0.5664], ["O", 0.5498, 0.0516, 0.4198], ["Ca", 0.8396, 0.3248, 0.7732], ["Ca", 0.429, 0.6749, 0.6877], ["Ca", 0.4922, 0.0006, 0.2512], ["Ca", 0.1307, 0.1843, 0.6894], ["N", 0.4607, 0.7831, 0.5084], ["O", 0.9166, 0.7137, 0.988], ["O", 0.5217, 0.8148, 0.2764], ["O", 0.4418, 0.2206, 0.867], ["Ca", 0.2702, 0.1022, 0.4511], ["Ti", 0.0175, 0.1299, 0.3849], ["O", 0.145, 0.1171, 0.302], ["Ca", 0.1389, 0.6524, 0.5716], ["Ca", 0.7993, 0.6658, 0.116], ["Ti", 0.3576, 0.3237, 0.9568]]}, "run_times": ["r²SCAN and HSE06 on the channel's crystal in our DFT code (4 atoms): 11 s on 16 vCPUs (Intel Xeon).", "melt, quench and vibrations of the glass with PET-MAD, 6 runs (113 atoms): 1,078 to 2,360 s each on 4 vCPUs (AMD EPYC, Intel Xeon).", "r²SCAN relaxation of the glass in our DFT code, 6 runs (113 atoms): 235 to 1,041 s each on 16 vCPUs (Intel Xeon).", "levels of the glass in our DFT code, once with HSE06 and twice with dielectric-dependent PBE0, 6 runs (113 atoms): 518 to 811 s each on 16 vCPUs (Intel Xeon).", "melt and quench of the insulator on the channel with PET-MAD, 10 runs (297 atoms): 573 to 1,589 s each on 16 vCPUs (AMD EPYC, Intel Xeon).", "r²SCAN relaxation of the stack in our DFT code, 10 runs (387 atoms): 512 to 1,452 s each on 16 vCPUs (Intel Xeon)."]}